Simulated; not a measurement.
{"formula": "Bi12SnO20", "space_group": "I23", "property": "surface energy and band edges", "of": {"face": "(3 1 0)", "termination": "O, with 2 O at 0.17 Å beneath it as cut"}, "method": {"name": "r²SCAN on a slab", "program": "dft"}, "notes": ["The cut breaks 12.0 Bi–O (2.07 to 2.60 Å) bonds per nm², for the two new faces together.", "The slab is bare and stoichiometric. A learned potential (PET-OMat) chose its cut and starting positions, from which r²SCAN relaxed it, with its middle held.", "The values leave out spin–orbit coupling.", "The remaining notes are on the crystal's structure and ground state.", "With spin–orbit coupling a gap in r²SCAN is usually too narrow, so it needn't be nearer the real one than the gap without."], "caution": "Some of these results are doubtful; see the notes after them.", "structure": {"cell": {"a": 10.26}, "sites": [["Bi", "24f", 0.0153, 0.1767, 0.3198], ["Sn", "2a", 0, 0, 0], ["O", "8c", 0.1888, 0.1888, 0.1888], ["O", "8c", 0.3894, 0.3894, 0.3894], ["O", "24f", 0.0119, 0.3661, 0.7455]], "relaxed_in": "r²SCAN", "starting_structure": "a calculated one from the Materials Cloud three-dimensional crystals database, as copied in the data set Massive Atomic Diversity", "slab": {"atoms": 198, "thickness_A": 19.5, "surface_cell": {"a": 10.26, "b": 17.01, "gamma": 107.5}}}, "values": {"surface_energy_J_per_m2": null, "ionisation_energy_eV": null, "electron_affinity_eV": null}, "ground_state": {"method": "r²SCAN", "program": "dft", "energy_above_hull_meV_per_atom": 16, "magnetic_order": "none"}, "notes_on_the_results": {"notes": ["More than 3.5 Å below the face, neighbouring atoms move 0.6 Å against each other as the slab relaxes, so it may no longer be a piece of this crystal. So its figures are unreliable, and none is given as a value.", "The remaining notes are on the crystal's structure and ground state.", "The ground state's band edges weren't searched for again with spin–orbit coupling, so its gap with that may be too wide.", "Without spin–orbit coupling, a wide gap in r²SCAN of an oxide of Bi is typically within about 10% of the measured edge of absorption."], "on_the_method": {"known_error": "None applies, since it gives no value."}}, "run_times": {"this_property": ["The learned potential PET-OMat, first guess at the structure, which DFT may not use (33 atoms): 13 s on 4 vCPUs (AMD EPYC).", "The learned potential PET-OMat, screening and relaxations of candidate slabs, 7 runs: from 17 s (at most 128 atoms) to 7.8 min (at most 200 atoms, 6 faces) on 16 vCPUs (AMD EPYC), summing to 24 min.", "r²SCAN single point, 16 runs: from 19 s (66 atoms, 4 k-points, cell with vacuum) to 15 min (165 atoms, 28 k-points, cell with vacuum) on 16 vCPUs (AMD EPYC), summing to 51 min.", "r²SCAN single point, 4 runs (33 atoms): from 37 s (32 k-points) to 63 s (36 k-points) on 4 vCPUs (AMD EPYC), summing to 3.2 min.", "r²SCAN relaxation in a fixed cell, 8 runs (cell with vacuum): from 25 s (66 atoms, 4 k-points, 6 steps) to 4.0 min (198 atoms, 2 k-points, 9 steps) on 16 vCPUs (AMD EPYC), summing to 15 min.", "r²SCAN single point with band energies, 4 runs (cell with vacuum): from 2.1 min (99 atoms, 4 k-points, bands at 12 k-points) to 8.0 min (198 atoms, 4 k-points, bands at 10 k-points) on 16 vCPUs (AMD EPYC), summing to 19 min.", "r²SCAN single point with band energies (33 atoms, 3×3×3 k-mesh, bands at 1 k-point): 14 s on 4 vCPUs (AMD EPYC).", "HSE06 single point with band energies (33 atoms, 3×3×3 k-mesh, bands at 1 k-point): 80 s on 16 vCPUs (AMD EPYC).", "HSE06 single point, 2 runs (66 atoms, 4 k-points, cell with vacuum): 26 to 74 min each on 16 vCPUs (AMD EPYC).", "HSE06 single point (132 atoms, 2 k-points, cell with vacuum): 82 min on 32 vCPUs (Intel Xeon).", "Together these used 100 vCPU-hours.", "These runs were for 6 cuts of its faces together."]}}